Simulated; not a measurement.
{"formula": "Ba2Pt4InSn", "space_group": "P-3m1", "property": "electric field gradients and quadrupole couplings", "method": {"name": "r²SCAN", "program": "dft", "known_error": "These runs use's own PAW data, which differ from the ground state's."}, "notes": ["The gradients are for atoms at rest. Vzz is the tensor's principal value of largest size. A coupling is the size of eQVzz/h, for the isotope's tabulated quadrupole moment Q (Stone, IAEA, INDC(NDS)-0833, 2021). A site's number counts its element's sites in the structure's order.", "Spin–orbit coupling is left out, which can move the gradients at and beside Pt, In and Sn. In our tests it moved some heavy elements' by next to nothing, and Bi's in Bi₂Se₃ by over half."], "caution": "Some of these results are doubtful; see the notes after them.", "values": {"sites": {"Ba": {"Vzz_1e21_V_per_m2": -15.1, "asymmetry": 0.0, "isotope": "137Ba", "quadrupole_coupling_size_MHz": 86.2, "highest_NQR_line_MHz": 43.1}, "Pt1": {"Vzz_1e21_V_per_m2": 23.8, "asymmetry": 0.0, "Vzz_axis": "along c"}, "Pt2": {"Vzz_1e21_V_per_m2": 23.2, "asymmetry": 0.0, "Vzz_axis": "along c"}, "In": {"Vzz_1e21_V_per_m2": 22.1, "asymmetry": 0.0, "isotope": "115In", "quadrupole_coupling_size_MHz": 412, "highest_NQR_line_MHz": 68.7}, "Sn": {"Vzz_1e21_V_per_m2": 15.3, "asymmetry": 0.0}}}, "structure": {"cell": {"a": 4.636, "c": 11.149}, "sites": [["Ba", "2d", "1/3", "2/3", 0.2518], ["Pt", "2d", "1/3", "2/3", 0.5453], ["Pt", "2d", "1/3", "2/3", 0.9606], ["In", "1a", 0, 0, 0], ["Sn", "1b", 0, 0, 0.5]], "relaxed_in": "r²SCAN", "starting_structure": "a calculated one from the Open Quantum Materials Database"}, "ground_state": {"method": "r²SCAN", "program": "dft", "energy_above_hull_meV_per_atom": 60, "magnetic_order": "none"}, "notes_on_the_results": {"notes": ["By Löwdin's projections in the DFT code, Pt1's d orbitals hold 9.14 electrons, and dxy + dx²−y² − (dxz + dyz)/2 − dz² is −0.14, with z along the axis of Vzz; Pt2's d orbitals hold 9.15 electrons, and dxy + dx²−y² − (dxz + dyz)/2 − dz² is −0.14, with z along the axis of Vzz. These counts move charge from anions to cations, so they compare only between sites with like neighbours, and to about 0.03 electron. A positive imbalance makes Vzz more positive, but uneven p orbitals, which aren't counted, often outweigh it.", "The gradient at Pt1 and Pt2 is what is left of large parts that cancel.", "At Ba, In and Sn, a coarser mesh of k-points may change the gradient by up to a quarter, or by 0.04 × 10²¹ V/m² where it is small.", "We haven't compared a gradient at Pt1 and Pt2 with measurement, so the known error doesn't cover it."]}, "run_times": {"this_property": ["r²SCAN single point with electric field gradients (8 atoms, 1,944 k-points): 67 s on 4 vCPUs (Intel Xeon).", "r²SCAN single point with electric field gradients on a coarser k-mesh as a check (8 atoms, 1,125 k-points): 32 s on 4 vCPUs (Intel Xeon).", "r²SCAN single point (8 atoms, 540 k-points): 25 s on 4 vCPUs (AMD EPYC).", "Together these used 8.3 vCPU-minutes."]}}